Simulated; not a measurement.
{"formula": "Y4As3S", "space_group": "I4/mmm", "property": "Bader charges", "method": {"name": "r²SCAN, with Bader's analysis of the density", "program": "our DFT code", "known_error": "In our tests on over 100 crystals, our DFT code's and VASP's mean charges of an element differed by 0.01 e in the median, and by about 0.3 e at most, in perchlorates, where our DFT code's match a calculation with all the electrons."}, "notes": ["A Bader charge is not an oxidation state: in a salt it's usually smaller, and in an alloy it also counts how the atoms share the space.", "Our own script averages the atoms' charges, and gives any maximum of the density on a bond between two like atoms of a non-metal or metalloid to those atoms.", "Electrons between the atoms, as in an electride, count as an atom's unless the density has a maximum there."], "values": {"mean_charges_e": {"Y": 1.81, "As": -1.9, "S": -1.56}, "mean_basin_volumes_Å3": {"Y": 15.5, "As": 33.2, "S": 28.9}}, "structure": {"cell": {"a": 5.756, "c": 11.497}, "sites": [["Y", "4c", 0, 0.5, 0], ["Y", "4e", 0, 0, 0.2497], ["As", "2a", 0, 0, 0], ["As", "4d", 0, 0.5, 0.25], ["S", "2b", 0, 0, 0.5]], "relaxed_in": "r²SCAN", "starting_structure": "a calculated one from the Alexandria database"}, "ground_state": {"method": "r²SCAN", "program": "our DFT code", "energy_above_hull_meV_per_atom": 0, "magnetic_order": "none"}, "run_times": {"this_property": ["Our DFT code, r²SCAN single point with Bader charges (8 atoms, 432 k-points): 14 s on 4 vCPUs (AMD EPYC)."]}}